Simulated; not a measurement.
{"formula": "C13H15NOS2", "space_group": "P2_1", "property": "effective masses", "method": {"name": "r²SCAN+rVV10 without spin–orbit coupling or phonons, as the bare bands' conductivity masses, averaged over each edge's carriers at 300 K", "program": "The DFT code and BoltzTraP2 26.3.1"}, "notes": ["A carrier's mass is the harmonic mean over directions.", "The distance to the next band is the least at one k-point, among the states within 0.1 eV of the edge.", "A density-of-states mass gives the effective density of states at 300 K, and can lie under the conductivity mass where a band isn't parabolic.", "Values are capped at 50 mₑ. A heavier mass is only rough, and the interpolation's noise can make it far too light.", "Coordinates of k are in the reciprocal axes of the conventional cell.", "The remaining notes are on the crystal's structure and ground state.", "In a crystal of molecules, the gap in r²SCAN+rVV10 was typically 35 to 45% narrower than by G₀W₀ in our tests."], "caution": "Some of these results are doubtful; see the notes after them.", "values": {"electron_mass_mₑ": 34, "electron_masses_by_direction_mₑ": {"along b": 14, "at 4° from a": "over 50", "at 4° from the normal to the ab plane": "over 50"}, "electron_density_of_states_mass_mₑ": 18, "effective_density_of_conduction_states_at_300_K_per_cm3": 2e+21, "conduction_bottom_at": "near k = (0, 0.33, 0)", "distance_to_the_next_conduction_band_eV": 0.0, "hole_mass_mₑ": "over 50", "hole_masses_by_direction_mₑ": {"along b": 29, "at 22° from [101]": "over 50", "at 14° from [10−1]": "over 50"}, "hole_density_of_states_mass_mₑ": 17, "effective_density_of_valence_states_at_300_K_per_cm3": 1.8e+21, "valence_top_at": "near k = (0.2, 0, 0.36)", "distance_to_the_next_valence_band_eV": 0.0}, "structure": {"cell": {"a": 8.83, "b": 6.921, "c": 10.094, "beta": 96.42}, "sites": [["C", "2a", 0.0322, 0, 0.3357], ["C", "2a", 0.0746, 0.347, 0.7242], ["C", "2a", 0.1634, 0.0316, 0.2526], ["C", "2a", 0.1839, 0.7739, 0.905], ["C", "2a", 0.2181, 0.6383, 1.0053], ["C", "2a", 0.2377, 0.9469, 0.6975], ["C", "2a", 0.2665, 0.3766, 0.5571], ["C", "2a", 0.2793, 0.799, 0.8046], ["C", "2a", 0.3043, 0.1466, 0.7381], ["C", "2a", 0.3512, 0.5301, 1.009], ["C", "2a", 0.4125, 0.6893, 0.8094], ["C", "2a", 0.4499, 0.5584, 0.9127], ["C", "2a", 0.4663, 0.1711, 0.703], ["H", "2a", 0.0313, 0.633, 0.6519], ["H", "2a", 0.0731, 0.9554, 0.4374], ["H", "2a", 0.0811, 0.8604, 0.9032], ["H", "2a", 0.1138, 0.9596, 0.6803], ["H", "2a", 0.1219, 0.0732, 0.1506], ["H", "2a", 0.1411, 0.6192, 0.0804], ["H", "2a", 0.2374, 0.1458, 0.2974], ["H", "2a", 0.23, 0.8995, 0.2475], ["H", "2a", 0.2784, 0.9031, 0.6035], ["H", "2a", 0.3005, 0.1685, 0.8446], ["H", "2a", 0.378, 0.4233, 0.0865], ["H", "2a", 0.4439, -0.022, 0.0814], ["H", "2a", 0.4869, 0.7047, 0.7313], ["H", "2a", 0.4644, 0.7629, 0.2269], ["H", "2a", 0.4759, 0.5333, 0.3039], ["O", "2a", 0.0493, 0.2547, 0.8216], ["N", "2a", 0.2111, 0.3028, 0.6683], ["S", "2a", 0.1884, 0.527, 0.4412], ["S", "2a", 0.4467, 0.285, 0.5412]], "relaxed_in": "r²SCAN+rVV10", "starting_structure": "a measured one from the Crystallography Open Database"}, "ground_state": {"method": "r²SCAN+rVV10", "program": "dft", "energy_above_hull_meV_per_atom": 151, "magnetic_order": "none"}, "notes_on_the_results": {"notes": ["Electrons, whose edge lies at a point near k = (0, 0.33, 0): 13.9 mₑ along b, 74 at 4° from a and 360 at 4° from the normal to the ab plane, with a harmonic mean of 34.0. Their density-of-states mass, with all bands and valleys, is 18.3 mₑ. At the edge's own wavevector, the next band lies 0.06 eV higher. Among the states within 0.1 eV of the edge, that vertical distance falls to zero.", "Holes, whose edge lies at a point near k = (0.2, 0, 0.36): 29.4 mₑ along b, 53 at 22° from [101] and 150 at 14° from [10−1], with a harmonic mean of 50. Their density-of-states mass, with all bands and valleys, is 17.3 mₑ. At the edge's own wavevector, the next band lies 0.08 eV lower. Among the states within 0.1 eV of the edge, that vertical distance falls to zero.", "A check of the slopes at some points suggests that the interpolation makes the electrons about 8% too light.", "The remaining notes are on the crystal's structure and ground state.", "Its volume ends 9% smaller than in the measured structure from which it began. The calculation leaves out thermal and zero-point expansion."], "on_the_method": {"known_error": "We have no test on crystals of molecules or on bands as narrow as its electrons' and holes', whose masses depend strongly on the functional, and whose real carriers often hop as small polarons."}}, "run_times": {"this_property": ["r²SCAN+rVV10 single point with band energies, 6 runs (64 atoms, 18 k-points): from 12 s (bands at 1 k-point) to 2.4 min (bands at 320 k-points) on 16 vCPUs, summing to 6.4 min.", "BoltzTraP2, band interpolation and Boltzmann transport (64 atoms, 6 bands, 115 irreducible k-points): 3 s on 4 vCPUs (AMD EPYC).", "Together these used 1.7 vCPU-hours."]}}